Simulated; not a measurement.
{"material": "amorphous Si₀.₆Ho₀.₄O₁.₈ on 4H-SiC", "family": "amorphous insulators on GaN and silicon carbide", "design": {"channel": "4H-SiC", "host": "Si", "guest": "Ho", "share": 0.4, "nitrogen": 0}, "what": "one periodic stack of amorphous Si₀.₆Ho₀.₄O₁.₈ and 4H-SiC(0001), with two interfaces", "formula": "Ho14C120H24O75Si141", "method": "Quenched from the melt with the learned potential PET-MAD, and partly relaxed in r²SCAN (our DFT code) with the channel's inner planes held. The barriers use this stack's line-up, HSE06 edges for the channel, and dielectric-dependent PBE0 edges for the vibrating glass. The channel is two mirrored halves, whose backs are capped with hydrogen and face each other across a gap.", "check_against_measurements": {"summary": "Barriers for holes were compared with 18 photoemission values from three groups, mostly of simple oxides on GaN. A change of insulator within one group's values was 0.63 eV off, against 1.03 eV for predicting no change, but among the metal oxides alone it was hardly better than predicting no change. Barriers for electrons failed the same check (1.6 eV off, no better than no change), and oxynitrides, the interface's own dipole and the other properties are unchecked.", "properties": {"barrier for holes": {"bar": "missed, with an error in a change of 0.63 eV, where 0.5 was allowed and predicting no change gives 1.03", "least_change_taken_as_resolved": "0.65 eV"}}, "failed": {"barrier for electrons": "an error in a change of 1.63 eV, against a bar of 0.50 and 1.60 for predicting no change"}}, "known_limit": "Against 12 measured cases on GaN and SiC, ten of this method's conduction edges were within about 0.8 eV, as often high as low. MgO's was about 3 eV too low, and that of an oxide of Al and Ti 1.5 eV too high. So a change in the barrier for electrons between insulators was no better than predicting none. Where our DFT code holds a lanthanide's 4f shell in the core, it uses pslibrary's PAW files with an added f projector. That projector was set by agreement with VASP, so a repeat in VASP isn't wholly independent.", "caveats": ["The learned potential treated Ho as Y. DFT has Ho with its 4f shell in the core, so the edges leave out any 4f levels.", "By our own rule, a cell is partly crystallised if its cations' strongest Bragg peak is over half a perfect crystal's. Glassy ones have 0.15 to 0.4 of it, and some lie between.", "The hybrid's gaps of these glasses can miss those of real films by about 2 eV either way. Silica's is 9.9 eV against a measured 8.9 (Afanas'ev and Stesmans, 2000), and MgO's barriers on GaN are 2.3 eV for holes and 0.1 for electrons, against a measured 1.2 and 2.8 (Supardan and colleagues, 2019)."], "against_photoemission": "This very pair wasn't compared. In the check's SiO₂ on 4H-SiC, the insulator's conduction edge over the channel's valence edge is 0.13 eV above one group's measured value, and the barrier for holes is 0.88 eV above one group's measured value. This design may miss by another amount.", "quench_ps": 13.8, "partly_crystallised": false, "strongest_bragg_peak_of_the_cations": 0.259, "barriers_ev": {"electrons": 1.203, "holes": 3.374}, "r2scan_gap_at_one_k_point_ev": 2.642, "largest_force_left_ev_angstrom": 0.043, "structure_from_learned_potential": {"lattice_angstrom": [[9.228, 5.328, 0.0], [-9.228, 5.328, 0.0], [0.0, 0.0, 45.145]], "sites_fractional": [["Si", 0.0055, 0.5059, 0.6054], ["Si", 0.172, 0.842, 0.6094], ["Si", 0.9992, 0.002, 0.6083], ["Si", 0.1667, 0.3366, 0.6077], ["Si", 0.3377, 0.6703, 0.6069], ["Si", 0.3354, 0.1703, 0.6079], ["Si", 0.5043, 0.4985, 0.6077], ["Si", 0.6668, 0.8314, 0.6097], ["Si", 0.5114, 0.0051, 0.607], ["Si", 0.6715, 0.3365, 0.6059], ["Si", 0.8405, 0.667, 0.6092], ["Si", 0.8368, 0.1722, 0.6056], ["C", 0.1715, 0.6742, 0.5939], ["C", 0.3395, 0.0043, 0.5948], ["C", 0.168, 0.1696, 0.5942], ["C", 0.3364, 0.5013, 0.5941], ["C", 0.5038, 0.8351, 0.5932], ["C", 0.5013, 0.3333, 0.5928], ["C", 0.6722, 0.6668, 0.5949], ["C", 0.8325, 0.0009, 0.5943], ["C", 0.6714, 0.1703, 0.5919], ["C", 0.8387, 0.5042, 0.5928], ["C", 0.0034, 0.836, 0.5946], ["C", 0.0042, 0.3381, 0.5919], ["Si", 0.1675, 0.6686, 0.5516], ["Si", 0.3342, 0.0006, 0.552], ["Si", 0.1669, 0.1674, 0.5518], ["Si", 0.3338, 0.4999, 0.5517], ["Si", 0.5009, 0.8337, 0.5516], ["Si", 0.4996, 0.3331, 0.5513], ["Si", 0.6681, 0.6668, 0.5522], ["Si", 0.8327, 0.9996, 0.5519], ["Si", 0.6672, 0.1669, 0.5508], ["Si", 0.8342, 0.5012, 0.5512], ["Si", 0.0003, 0.8334, 0.5521], ["Si", 0.0008, 0.3341, 0.5507], ["C", 0.1667, 0.5, 0.5374], ["C", 0.3333, 0.8333, 0.5374], ["C", 0.1667, 1.0, 0.5374], ["C", 0.3333, 0.3333, 0.5374], ["C", 0.5, 0.6667, 0.5374], ["C", 0.5, 0.1667, 0.5374], ["C", 0.6667, 0.5, 0.5374], ["C", 0.8333, 0.8333, 0.5374], ["C", 0.6667, 1.0, 0.5374], ["C", 0.8333, 0.3333, 0.5374], ["C", 0.0, 0.6667, 0.5374], ["C", 0.0, 0.1667, 0.5374], ["Si", 0.1667, 0.5, 0.4955], ["Si", 0.3333, 0.8333, 0.4955], ["Si", 0.1667, 1.0, 0.4955], ["Si", 0.3333, 0.3333, 0.4955], ["Si", 0.5, 0.6667, 0.4955], ["Si", 0.5, 0.1667, 0.4955], ["Si", 0.6667, 0.5, 0.4955], ["Si", 0.8333, 0.8333, 0.4955], ["Si", 0.6667, 1.0, 0.4955], ["Si", 0.8333, 0.3333, 0.4955], ["Si", 0.0, 0.6667, 0.4955], ["Si", 0.0, 0.1667, 0.4955], ["C", 0.1667, 0.6667, 0.4815], ["C", 0.3333, 0.0, 0.4815], ["C", 0.1667, 0.1667, 0.4815], ["C", 0.3333, 0.5, 0.4815], ["C", 0.5, 0.8333, 0.4815], ["C", 0.5, 0.3333, 0.4815], ["C", 0.6667, 0.6667, 0.4815], ["C", 0.8333, 0.0, 0.4815], ["C", 0.6667, 0.1667, 0.4815], ["C", 0.8333, 0.5, 0.4815], ["C", 0.0, 0.8333, 0.4815], ["C", 0.0, 0.3333, 0.4815], ["Si", 0.1667, 0.6667, 0.4397], ["Si", 0.3333, 0.0, 0.4397], ["Si", 0.1667, 0.1667, 0.4397], ["Si", 0.3333, 0.5, 0.4397], ["Si", 0.5, 0.8333, 0.4397], ["Si", 0.5, 0.3333, 0.4397], ["Si", 0.6667, 0.6667, 0.4397], ["Si", 0.8333, 0.0, 0.4397], ["Si", 0.6667, 0.1667, 0.4397], ["Si", 0.8333, 0.5, 0.4397], ["Si", 0.0, 0.8333, 0.4397], ["Si", 0.0, 0.3333, 0.4397], ["C", 1.0, 0.5, 0.4259], ["C", 0.1667, 0.8333, 0.4259], ["C", 0.0, 0.0, 0.4259], ["C", 0.1667, 0.3333, 0.4259], ["C", 0.3333, 0.6667, 0.4259], ["C", 0.3333, 0.1667, 0.4259], ["C", 0.5, 0.5, 0.4259], ["C", 0.6667, 0.8333, 0.4259], ["C", 0.5, 1.0, 0.4259], ["C", 0.6667, 0.3333, 0.4259], ["C", 0.8333, 0.6667, 0.4259], ["C", 0.8333, 0.1667, 0.4259], ["Si", 1.0, 0.5, 0.3839], ["Si", 0.1667, 0.8333, 0.3839], ["Si", 0.0, 0.0, 0.3839], ["Si", 0.1667, 0.3333, 0.3839], ["Si", 0.3333, 0.6667, 0.3839], ["Si", 0.3333, 0.1667, 0.3839], ["Si", 0.5, 0.5, 0.3839], ["Si", 0.6667, 0.8333, 0.3839], ["Si", 0.5, 1.0, 0.3839], ["Si", 0.6667, 0.3333, 0.3839], ["Si", 0.8333, 0.6667, 0.3839], ["Si", 0.8333, 0.1667, 0.3839], ["C", 0.1667, 0.6667, 0.37], ["C", 0.3333, 0.0, 0.37], ["C", 0.1667, 0.1667, 0.37], ["C", 0.3333, 0.5, 0.37], ["C", 0.5, 0.8333, 0.37], ["C", 0.5, 0.3333, 0.37], ["C", 0.6667, 0.6667, 0.37], ["C", 0.8333, 0.0, 0.37], ["C", 0.6667, 0.1667, 0.37], ["C", 0.8333, 0.5, 0.37], ["C", 0.0, 0.8333, 0.37], ["C", 0.0, 0.3333, 0.37], ["H", 0.1667, 0.6667, 0.3463], ["H", 0.3333, 0.0, 0.3463], ["H", 0.1667, 0.1667, 0.3463], ["H", 0.3333, 0.5, 0.3463], ["H", 0.5, 0.8333, 0.3463], ["H", 0.5, 0.3333, 0.3463], ["H", 0.6667, 0.6667, 0.3463], ["H", 0.8333, 0.0, 0.3463], ["H", 0.6667, 0.1667, 0.3463], ["H", 0.8333, 0.5, 0.3463], ["H", 0.0, 0.8333, 0.3463], ["H", 0.0, 0.3333, 0.3463], ["Si", 0.0043, 0.5054, 0.9998], ["Si", 0.1674, 0.8354, 0.0025], ["Si", 0.0024, 0.0001, 0.0003], ["Si", 0.1629, 0.3295, 0.9983], ["Si", 0.3236, 0.6664, 0.9961], ["Si", 0.3335, 0.1672, 0.0008], ["Si", 0.5031, 0.5058, 0.999], ["Si", 0.667, 0.8331, 0.0001], ["Si", 0.5044, 0.0057, 0.9996], ["Si", 0.6688, 0.3349, 0.0012], ["Si", 0.8332, 0.6687, 0.0013], ["Si", 0.8333, 0.1697, 0.0015], ["C", 0.1667, 0.6692, 0.0148], ["C", 0.3372, 0.0029, 0.0146], ["C", 0.1668, 0.1677, 0.0142], ["C", 0.3313, 0.5005, 0.011], ["C", 0.4974, 0.833, 0.0114], ["C", 0.5004, 0.3366, 0.0127], ["C", 0.6663, 0.668, 0.0152], ["C", 0.8349, 0.0013, 0.013], ["C", 0.6673, 0.1685, 0.0157], ["C", 0.8353, 0.5022, 0.0137], ["C", 0.9992, 0.8342, 0.0151], ["C", 0.0017, 0.336, 0.0135], ["Si", 0.167, 0.6669, 0.056], ["Si", 0.3346, 0.0006, 0.0561], ["Si", 0.1666, 0.1671, 0.0558], ["Si", 0.3328, 0.5003, 0.0545], ["Si", 0.4987, 0.8326, 0.0547], ["Si", 0.4998, 0.334, 0.0555], ["Si", 0.6662, 0.6667, 0.0562], ["Si", 0.8337, 0.9999, 0.0556], ["Si", 0.6665, 0.1667, 0.0565], ["Si", 0.834, 0.5004, 0.0558], ["Si", 0.9996, 0.8334, 0.0564], ["Si", 0.0007, 0.3341, 0.0556], ["C", 0.1667, 0.5, 0.0696], ["C", 0.3333, 0.8333, 0.0696], ["C", 0.1667, 1.0, 0.0696], ["C", 0.3333, 0.3333, 0.0696], ["C", 0.5, 0.6667, 0.0696], ["C", 0.5, 0.1667, 0.0696], ["C", 0.6667, 0.5, 0.0696], ["C", 0.8333, 0.8333, 0.0696], ["C", 0.6667, 1.0, 0.0696], ["C", 0.8333, 0.3333, 0.0696], ["C", 0.0, 0.6667, 0.0696], ["C", 0.0, 0.1667, 0.0696], ["Si", 0.1667, 0.5, 0.1115], ["Si", 0.3333, 0.8333, 0.1115], ["Si", 0.1667, 1.0, 0.1115], ["Si", 0.3333, 0.3333, 0.1115], ["Si", 0.5, 0.6667, 0.1115], ["Si", 0.5, 0.1667, 0.1115], ["Si", 0.6667, 0.5, 0.1115], ["Si", 0.8333, 0.8333, 0.1115], ["Si", 0.6667, 1.0, 0.1115], ["Si", 0.8333, 0.3333, 0.1115], ["Si", 0.0, 0.6667, 0.1115], ["Si", 0.0, 0.1667, 0.1115], ["C", 0.1667, 0.6667, 0.1255], ["C", 0.3333, 0.0, 0.1255], ["C", 0.1667, 0.1667, 0.1255], ["C", 0.3333, 0.5, 0.1255], ["C", 0.5, 0.8333, 0.1255], ["C", 0.5, 0.3333, 0.1255], ["C", 0.6667, 0.6667, 0.1255], ["C", 0.8333, 0.0, 0.1255], ["C", 0.6667, 0.1667, 0.1255], ["C", 0.8333, 0.5, 0.1255], ["C", 0.0, 0.8333, 0.1255], ["C", 0.0, 0.3333, 0.1255], ["Si", 0.1667, 0.6667, 0.1673], ["Si", 0.3333, 0.0, 0.1673], ["Si", 0.1667, 0.1667, 0.1673], ["Si", 0.3333, 0.5, 0.1673], ["Si", 0.5, 0.8333, 0.1673], ["Si", 0.5, 0.3333, 0.1673], ["Si", 0.6667, 0.6667, 0.1673], ["Si", 0.8333, 0.0, 0.1673], ["Si", 0.6667, 0.1667, 0.1673], ["Si", 0.8333, 0.5, 0.1673], ["Si", 0.0, 0.8333, 0.1673], ["Si", 0.0, 0.3333, 0.1673], ["C", 1.0, 0.5, 0.1811], ["C", 0.1667, 0.8333, 0.1811], ["C", 0.0, 0.0, 0.1811], ["C", 0.1667, 0.3333, 0.1811], ["C", 0.3333, 0.6667, 0.1811], ["C", 0.3333, 0.1667, 0.1811], ["C", 0.5, 0.5, 0.1811], ["C", 0.6667, 0.8333, 0.1811], ["C", 0.5, 1.0, 0.1811], ["C", 0.6667, 0.3333, 0.1811], ["C", 0.8333, 0.6667, 0.1811], ["C", 0.8333, 0.1667, 0.1811], ["Si", 1.0, 0.5, 0.2231], ["Si", 0.1667, 0.8333, 0.2231], ["Si", 0.0, 0.0, 0.2231], ["Si", 0.1667, 0.3333, 0.2231], ["Si", 0.3333, 0.6667, 0.2231], ["Si", 0.3333, 0.1667, 0.2231], ["Si", 0.5, 0.5, 0.2231], ["Si", 0.6667, 0.8333, 0.2231], ["Si", 0.5, 1.0, 0.2231], ["Si", 0.6667, 0.3333, 0.2231], ["Si", 0.8333, 0.6667, 0.2231], ["Si", 0.8333, 0.1667, 0.2231], ["C", 0.1667, 0.6667, 0.2371], ["C", 0.3333, 0.0, 0.2371], ["C", 0.1667, 0.1667, 0.2371], ["C", 0.3333, 0.5, 0.2371], ["C", 0.5, 0.8333, 0.2371], ["C", 0.5, 0.3333, 0.2371], ["C", 0.6667, 0.6667, 0.2371], ["C", 0.8333, 0.0, 0.2371], ["C", 0.6667, 0.1667, 0.2371], ["C", 0.8333, 0.5, 0.2371], ["C", 0.0, 0.8333, 0.2371], ["C", 0.0, 0.3333, 0.2371], ["H", 0.1667, 0.6667, 0.2608], ["H", 0.3333, 0.0, 0.2608], ["H", 0.1667, 0.1667, 0.2608], ["H", 0.3333, 0.5, 0.2608], ["H", 0.5, 0.8333, 0.2608], ["H", 0.5, 0.3333, 0.2608], ["H", 0.6667, 0.6667, 0.2608], ["H", 0.8333, 0.0, 0.2608], ["H", 0.6667, 0.1667, 0.2608], ["H", 0.8333, 0.5, 0.2608], ["H", 0.0, 0.8333, 0.2608], ["H", 0.0, 0.3333, 0.2608], ["O", 0.3303, 0.0879, 0.7111], ["Si", 0.8891, 0.0967, 0.7129], ["Si", 0.68, 0.1818, 0.9514], ["Si", 0.1722, 0.9967, 0.9522], ["Ho", 0.5238, 0.3165, 0.6725], ["Ho", 0.9744, 0.1316, 0.858], ["O", 0.0271, 0.9984, 0.9639], ["Ho", 0.828, 0.0406, 0.7828], ["O", 0.1676, 0.8548, 0.9667], ["O", 0.3087, 0.0394, 0.7712], ["O", 0.6175, 0.8124, 0.7757], ["Si", 0.6021, 0.0316, 0.6763], ["Si", 0.6801, 0.6765, 0.9504], ["O", 0.8167, 0.1727, 0.9656], ["O", 0.6951, 0.6399, 0.8061], ["O", 0.8524, 0.2019, 0.642], ["O", 0.1627, 0.601, 0.8188], ["O", 0.1525, 0.3786, 0.8513], ["O", 0.6156, 0.179, 0.6901], ["O", 0.1421, 0.3042, 0.9621], ["Si", 0.4487, 0.3945, 0.7394], ["O", 0.3132, 0.1448, 0.9645], ["O", 0.9723, 0.7609, 0.8225], ["O", 0.0388, 0.7594, 0.7641], ["O", 0.6007, 0.7463, 0.7163], ["O", 0.4702, 0.882, 0.6906], ["O", 0.5439, 0.0186, 0.6428], ["O", 0.185, 0.729, 0.9161], ["O", 0.5744, 0.2022, 0.8426], ["O", 0.33, 0.1715, 0.645], ["Ho", 0.771, 0.3184, 0.7217], ["O", 0.2737, 0.3068, 0.7485], ["O", 0.5222, 0.2921, 0.7456], ["Ho", 0.3582, 0.486, 0.8793], ["O", 0.8182, 0.6719, 0.9651], ["O", 0.0145, 0.4995, 0.6427], ["Ho", 0.3175, 0.1387, 0.8785], ["O", 0.6751, 0.8165, 0.964], ["O", 0.5024, 0.4858, 0.6441], ["O", 0.9781, 0.2359, 0.9095], ["O", 0.7998, 0.1622, 0.8176], ["O", 0.9622, 0.7545, 0.8971], ["O", 0.8429, 0.2826, 0.8667], ["Si", 0.9921, 0.3445, 0.6555], ["O", 0.6941, 0.6882, 0.9148], ["Si", 0.6399, 0.6732, 0.7745], ["Si", 0.225, 0.277, 0.7842], ["O", 0.8579, 0.9259, 0.821], ["O", 0.0533, 0.1623, 0.7019], ["Si", 0.764, 0.7892, 0.7226], ["O", 0.4648, 0.3712, 0.8677], ["O", 0.8855, 0.2003, 0.7404], ["O", 0.6498, 0.8141, 0.6451], ["O", 0.9658, 0.3572, 0.6906], ["O", 0.2879, 0.6587, 0.9612], ["O", 0.5395, 0.0581, 0.7452], ["Ho", 0.1535, 0.9844, 0.8064], ["O", 0.1783, 0.8553, 0.6465], ["O", 0.2322, 0.9024, 0.8684], ["Si", 0.1335, 0.5803, 0.9352], ["O", 0.5322, 0.0366, 0.9632], ["O", 0.1504, 0.0951, 0.8478], ["Si", 0.7436, 0.2575, 0.8362], ["O", 0.7892, 0.4117, 0.819], ["Si", 0.8242, 0.7638, 0.8281], ["Ho", 0.1338, 0.3943, 0.7241], ["Si", 0.8635, 0.6408, 0.6815], ["Ho", 0.9838, 0.5871, 0.7983], ["Si", 0.8791, 0.3148, 0.9022], ["O", 0.3977, 0.5751, 0.8343], ["O", 0.9741, 0.4776, 0.9124], ["Ho", 0.4675, 0.8301, 0.7376], ["O", 0.0191, 0.5172, 0.9641], ["O", 0.8451, 0.7757, 0.6941], ["Ho", 0.4898, 0.6414, 0.6735], ["O", 0.2428, 0.763, 0.731], ["O", 0.1889, 0.9825, 0.9172], ["O", 0.7516, 0.4879, 0.6964], ["O", 0.4633, 0.4417, 0.7058], ["O", 0.071, 0.1258, 0.7859], ["O", 0.7654, 0.6962, 0.751], ["O", 0.5019, 0.5199, 0.7653], ["Si", 0.1389, 0.3135, 0.9261], ["O", 0.7167, 0.2145, 0.9168], ["O", 0.751, 0.0418, 0.6913], ["Si", 0.8274, 0.7815, 0.8908], ["Si", 0.1377, 0.8264, 0.8971], ["O", 0.337, 0.6688, 0.6431], ["Ho", 0.5549, 0.3921, 0.8257], ["Si", 0.0712, 0.6867, 0.7365], ["O", 0.1384, 0.3396, 0.6447], ["Si", 0.4116, 0.103, 0.7429], ["O", 0.2122, 0.4889, 0.9194], ["O", 0.8594, 0.6569, 0.6462], ["O", 0.9951, 0.5117, 0.7458], ["O", 0.6718, 0.3195, 0.9652], ["O", 0.8729, 0.9468, 0.8873], ["O", 0.5321, 0.5319, 0.9626], ["Ho", 0.1528, 0.0367, 0.6757], ["O", 0.0001, 0.0023, 0.6439], ["O", 0.3443, 0.2696, 0.8041], ["O", 0.6767, 0.3426, 0.641], ["O", 0.8541, 0.9562, 0.7344], ["Ho", 0.2357, 0.7291, 0.6772], ["O", 0.1964, 0.4104, 0.7914], ["O", 0.0211, 0.6904, 0.7003], ["Si", 0.2294, 0.4974, 0.8241], ["O", 0.2369, 0.2686, 0.9068], ["O", 0.7502, 0.6942, 0.8597], ["O", 0.2893, 0.5771, 0.7024]]}, "structure_after_r2scan": {"lattice_angstrom": [[9.228, 5.328, 0.0], [-9.228, 5.328, 0.0], [0.0, 0.0, 45.145]], "sites_fractional": [["Si", 0.0026, 0.5026, 0.6054], ["Si", 0.1695, 0.8389, 0.6091], ["Si", 0.9966, 0.9988, 0.608], ["Si", 0.1635, 0.3333, 0.6073], ["Si", 0.3354, 0.668, 0.6066], ["Si", 0.3328, 0.1676, 0.6075], ["Si", 0.5015, 0.4963, 0.6077], ["Si", 0.6633, 0.8284, 0.6095], ["Si", 0.5081, 0.002, 0.6064], ["Si", 0.6679, 0.3335, 0.6058], ["Si", 0.8375, 0.6641, 0.6088], ["Si", 0.8337, 0.1691, 0.6052], ["C", 0.1687, 0.6711, 0.5939], ["C", 0.3371, 0.0019, 0.5946], ["C", 0.1655, 0.167, 0.594], ["C", 0.3339, 0.4989, 0.5941], ["C", 0.5012, 0.8328, 0.5929], ["C", 0.4987, 0.3315, 0.5927], ["C", 0.6698, 0.6647, 0.5948], ["C", 0.8303, 0.9984, 0.5943], ["C", 0.6686, 0.1678, 0.5918], ["C", 0.8362, 0.5012, 0.5928], ["C", 0.0008, 0.8331, 0.5944], ["C", 0.0015, 0.3355, 0.5918], ["Si", 0.167, 0.6681, 0.5516], ["Si", 0.3339, 0.0002, 0.5519], ["Si", 0.1665, 0.167, 0.5518], ["Si", 0.3334, 0.4993, 0.5517], ["Si", 0.5005, 0.8332, 0.5514], ["Si", 0.4992, 0.3328, 0.5513], ["Si", 0.6677, 0.6664, 0.5522], ["Si", 0.8321, 0.999, 0.5519], ["Si", 0.6668, 0.1666, 0.5507], ["Si", 0.8338, 0.5006, 0.5512], ["Si", 0.9999, 0.8328, 0.552], ["Si", 0.0003, 0.3337, 0.5506], ["C", 0.1667, 0.5, 0.5374], ["C", 0.3333, 0.8333, 0.5374], ["C", 0.1667, 1.0, 0.5374], ["C", 0.3333, 0.3333, 0.5374], ["C", 0.5, 0.6667, 0.5374], ["C", 0.5, 0.1667, 0.5374], ["C", 0.6667, 0.5, 0.5374], ["C", 0.8333, 0.8333, 0.5374], ["C", 0.6667, 1.0, 0.5374], ["C", 0.8333, 0.3333, 0.5374], ["C", 0.0, 0.6667, 0.5374], ["C", 0.0, 0.1667, 0.5374], ["Si", 0.1667, 0.5, 0.4955], ["Si", 0.3333, 0.8333, 0.4955], ["Si", 0.1667, 1.0, 0.4955], ["Si", 0.3333, 0.3333, 0.4955], ["Si", 0.5, 0.6667, 0.4955], ["Si", 0.5, 0.1667, 0.4955], ["Si", 0.6667, 0.5, 0.4955], ["Si", 0.8333, 0.8333, 0.4955], ["Si", 0.6667, 1.0, 0.4955], ["Si", 0.8333, 0.3333, 0.4955], ["Si", 0.0, 0.6667, 0.4955], ["Si", 0.0, 0.1667, 0.4955], ["C", 0.1667, 0.6667, 0.4815], ["C", 0.3333, 0.0, 0.4815], ["C", 0.1667, 0.1667, 0.4815], ["C", 0.3333, 0.5, 0.4815], ["C", 0.5, 0.8333, 0.4815], ["C", 0.5, 0.3333, 0.4815], ["C", 0.6667, 0.6667, 0.4815], ["C", 0.8333, 0.0, 0.4815], ["C", 0.6667, 0.1667, 0.4815], ["C", 0.8333, 0.5, 0.4815], ["C", 0.0, 0.8333, 0.4815], ["C", 0.0, 0.3333, 0.4815], ["Si", 0.1667, 0.6667, 0.4397], ["Si", 0.3333, 0.0, 0.4397], ["Si", 0.1667, 0.1667, 0.4397], ["Si", 0.3333, 0.5, 0.4397], ["Si", 0.5, 0.8333, 0.4397], ["Si", 0.5, 0.3333, 0.4397], ["Si", 0.6667, 0.6667, 0.4397], ["Si", 0.8333, 0.0, 0.4397], ["Si", 0.6667, 0.1667, 0.4397], ["Si", 0.8333, 0.5, 0.4397], ["Si", 0.0, 0.8333, 0.4397], ["Si", 0.0, 0.3333, 0.4397], ["C", 1.0, 0.5, 0.4259], ["C", 0.1667, 0.8333, 0.4259], ["C", 0.0, 0.0, 0.4259], ["C", 0.1667, 0.3333, 0.4259], ["C", 0.3333, 0.6667, 0.4259], ["C", 0.3333, 0.1667, 0.4259], ["C", 0.5, 0.5, 0.4259], ["C", 0.6667, 0.8333, 0.4259], ["C", 0.5, 1.0, 0.4259], ["C", 0.6667, 0.3333, 0.4259], ["C", 0.8333, 0.6667, 0.4259], ["C", 0.8333, 0.1667, 0.4259], ["Si", 1.0, 0.5, 0.3839], ["Si", 0.1667, 0.8333, 0.3839], ["Si", 0.0, 0.0, 0.3839], ["Si", 0.1667, 0.3333, 0.3839], ["Si", 0.3333, 0.6667, 0.3839], ["Si", 0.3333, 0.1667, 0.3839], ["Si", 0.5, 0.5, 0.3839], ["Si", 0.6667, 0.8333, 0.3839], ["Si", 0.5, 1.0, 0.3839], ["Si", 0.6667, 0.3333, 0.3839], ["Si", 0.8333, 0.6667, 0.3839], ["Si", 0.8333, 0.1667, 0.3839], ["C", 0.1667, 0.6667, 0.37], ["C", 0.3333, 0.0, 0.37], ["C", 0.1667, 0.1667, 0.37], ["C", 0.3333, 0.5, 0.37], ["C", 0.5, 0.8333, 0.37], ["C", 0.5, 0.3333, 0.37], ["C", 0.6667, 0.6667, 0.37], ["C", 0.8333, 0.0, 0.37], ["C", 0.6667, 0.1667, 0.37], ["C", 0.8333, 0.5, 0.37], ["C", 0.0, 0.8333, 0.37], ["C", 0.0, 0.3333, 0.37], ["H", 0.1667, 0.6667, 0.3463], ["H", 0.3333, 0.0, 0.3463], ["H", 0.1667, 0.1667, 0.3463], ["H", 0.3333, 0.5, 0.3463], ["H", 0.5, 0.8333, 0.3463], ["H", 0.5, 0.3333, 0.3463], ["H", 0.6667, 0.6667, 0.3463], ["H", 0.8333, 0.0, 0.3463], ["H", 0.6667, 0.1667, 0.3463], ["H", 0.8333, 0.5, 0.3463], ["H", 0.0, 0.8333, 0.3463], ["H", 0.0, 0.3333, 0.3463], ["Si", 0.0019, 0.5025, 0.9994], ["Si", 0.1658, 0.8326, 0.0023], ["Si", 0.0006, 0.9976, 0.0], ["Si", 0.1604, 0.3263, 0.9977], ["Si", 0.3218, 0.6628, 0.9958], ["Si", 0.3315, 0.1645, 0.0003], ["Si", 0.5013, 0.5028, 0.9989], ["Si", 0.6651, 0.8308, 0.9997], ["Si", 0.502, 0.003, 0.9994], ["Si", 0.6669, 0.3329, 0.0009], ["Si", 0.8319, 0.6666, 0.0012], ["Si", 0.8314, 0.1674, 0.001], ["C", 0.1653, 0.6667, 0.0144], ["C", 0.3353, 0.0006, 0.0143], ["C", 0.1654, 0.1659, 0.0138], ["C", 0.3295, 0.4976, 0.0105], ["C", 0.4956, 0.8305, 0.011], ["C", 0.4985, 0.3339, 0.0125], ["C", 0.6649, 0.6661, 0.0151], ["C", 0.8332, 0.9994, 0.0126], ["C", 0.6657, 0.1664, 0.0154], ["C", 0.8337, 0.5001, 0.0134], ["C", 0.998, 0.832, 0.0149], ["C", 0.0001, 0.3336, 0.0131], ["Si", 0.1667, 0.6665, 0.0558], ["Si", 0.3344, 0.0003, 0.0559], ["Si", 0.1663, 0.1668, 0.0556], ["Si", 0.3323, 0.4995, 0.0543], ["Si", 0.4983, 0.8322, 0.0546], ["Si", 0.4994, 0.3334, 0.0554], ["Si", 0.666, 0.6664, 0.0561], ["Si", 0.8335, 0.9996, 0.0554], ["Si", 0.6663, 0.1664, 0.0563], ["Si", 0.8338, 0.5, 0.0556], ["Si", 0.9992, 0.8329, 0.0562], ["Si", 0.0004, 0.3336, 0.0553], ["C", 0.1667, 0.5, 0.0696], ["C", 0.3333, 0.8333, 0.0696], ["C", 0.1667, 1.0, 0.0696], ["C", 0.3333, 0.3333, 0.0696], ["C", 0.5, 0.6667, 0.0696], ["C", 0.5, 0.1667, 0.0696], ["C", 0.6667, 0.5, 0.0696], ["C", 0.8333, 0.8333, 0.0696], ["C", 0.6667, 1.0, 0.0696], ["C", 0.8333, 0.3333, 0.0696], ["C", 0.0, 0.6667, 0.0696], ["C", 0.0, 0.1667, 0.0696], ["Si", 0.1667, 0.5, 0.1115], ["Si", 0.3333, 0.8333, 0.1115], ["Si", 0.1667, 1.0, 0.1115], ["Si", 0.3333, 0.3333, 0.1115], ["Si", 0.5, 0.6667, 0.1115], ["Si", 0.5, 0.1667, 0.1115], ["Si", 0.6667, 0.5, 0.1115], ["Si", 0.8333, 0.8333, 0.1115], ["Si", 0.6667, 1.0, 0.1115], ["Si", 0.8333, 0.3333, 0.1115], ["Si", 0.0, 0.6667, 0.1115], ["Si", 0.0, 0.1667, 0.1115], ["C", 0.1667, 0.6667, 0.1255], ["C", 0.3333, 0.0, 0.1255], ["C", 0.1667, 0.1667, 0.1255], ["C", 0.3333, 0.5, 0.1255], ["C", 0.5, 0.8333, 0.1255], ["C", 0.5, 0.3333, 0.1255], ["C", 0.6667, 0.6667, 0.1255], ["C", 0.8333, 0.0, 0.1255], ["C", 0.6667, 0.1667, 0.1255], ["C", 0.8333, 0.5, 0.1255], ["C", 0.0, 0.8333, 0.1255], ["C", 0.0, 0.3333, 0.1255], ["Si", 0.1667, 0.6667, 0.1673], ["Si", 0.3333, 0.0, 0.1673], ["Si", 0.1667, 0.1667, 0.1673], ["Si", 0.3333, 0.5, 0.1673], ["Si", 0.5, 0.8333, 0.1673], ["Si", 0.5, 0.3333, 0.1673], ["Si", 0.6667, 0.6667, 0.1673], ["Si", 0.8333, 0.0, 0.1673], ["Si", 0.6667, 0.1667, 0.1673], ["Si", 0.8333, 0.5, 0.1673], ["Si", 0.0, 0.8333, 0.1673], ["Si", 0.0, 0.3333, 0.1673], ["C", 1.0, 0.5, 0.1811], ["C", 0.1667, 0.8333, 0.1811], ["C", 0.0, 0.0, 0.1811], ["C", 0.1667, 0.3333, 0.1811], ["C", 0.3333, 0.6667, 0.1811], ["C", 0.3333, 0.1667, 0.1811], ["C", 0.5, 0.5, 0.1811], ["C", 0.6667, 0.8333, 0.1811], ["C", 0.5, 1.0, 0.1811], ["C", 0.6667, 0.3333, 0.1811], ["C", 0.8333, 0.6667, 0.1811], ["C", 0.8333, 0.1667, 0.1811], ["Si", 1.0, 0.5, 0.2231], ["Si", 0.1667, 0.8333, 0.2231], ["Si", 0.0, 0.0, 0.2231], ["Si", 0.1667, 0.3333, 0.2231], ["Si", 0.3333, 0.6667, 0.2231], ["Si", 0.3333, 0.1667, 0.2231], ["Si", 0.5, 0.5, 0.2231], ["Si", 0.6667, 0.8333, 0.2231], ["Si", 0.5, 1.0, 0.2231], ["Si", 0.6667, 0.3333, 0.2231], ["Si", 0.8333, 0.6667, 0.2231], ["Si", 0.8333, 0.1667, 0.2231], ["C", 0.1667, 0.6667, 0.2371], ["C", 0.3333, 0.0, 0.2371], ["C", 0.1667, 0.1667, 0.2371], ["C", 0.3333, 0.5, 0.2371], ["C", 0.5, 0.8333, 0.2371], ["C", 0.5, 0.3333, 0.2371], ["C", 0.6667, 0.6667, 0.2371], ["C", 0.8333, 0.0, 0.2371], ["C", 0.6667, 0.1667, 0.2371], ["C", 0.8333, 0.5, 0.2371], ["C", 0.0, 0.8333, 0.2371], ["C", 0.0, 0.3333, 0.2371], ["H", 0.1667, 0.6667, 0.2608], ["H", 0.3333, 0.0, 0.2608], ["H", 0.1667, 0.1667, 0.2608], ["H", 0.3333, 0.5, 0.2608], ["H", 0.5, 0.8333, 0.2608], ["H", 0.5, 0.3333, 0.2608], ["H", 0.6667, 0.6667, 0.2608], ["H", 0.8333, 0.0, 0.2608], ["H", 0.6667, 0.1667, 0.2608], ["H", 0.8333, 0.5, 0.2608], ["H", 0.0, 0.8333, 0.2608], ["H", 0.0, 0.3333, 0.2608], ["O", 0.3295, 0.0913, 0.7101], ["Si", 0.8797, 0.084, 0.7125], ["Si", 0.6753, 0.1783, 0.9513], ["Si", 0.1692, 0.9916, 0.9521], ["Ho", 0.5172, 0.3111, 0.6723], ["Ho", 0.958, 0.1154, 0.8572], ["O", 0.0243, 0.9933, 0.9635], ["Ho", 0.8142, 0.0298, 0.7825], ["O", 0.166, 0.8504, 0.9663], ["O", 0.2996, 0.0248, 0.7693], ["O", 0.604, 0.8073, 0.7757], ["Si", 0.5916, 0.022, 0.6759], ["Si", 0.6777, 0.6719, 0.9506], ["O", 0.8132, 0.1701, 0.9649], ["O", 0.6739, 0.6294, 0.8069], ["O", 0.8477, 0.1983, 0.6415], ["O", 0.1341, 0.5782, 0.8154], ["O", 0.1292, 0.3582, 0.8488], ["O", 0.6067, 0.1711, 0.6888], ["O", 0.135, 0.2968, 0.9611], ["Si", 0.438, 0.3889, 0.7392], ["O", 0.3103, 0.1404, 0.9639], ["O", 0.9551, 0.7527, 0.8195], ["O", 0.0268, 0.751, 0.7623], ["O", 0.5804, 0.7392, 0.7172], ["O", 0.4573, 0.8738, 0.6904], ["O", 0.5375, 0.0108, 0.6422], ["O", 0.1827, 0.7208, 0.9154], ["O", 0.5585, 0.1903, 0.8408], ["O", 0.326, 0.1677, 0.6446], ["Ho", 0.7605, 0.3023, 0.7209], ["O", 0.2609, 0.2953, 0.7466], ["O", 0.5131, 0.2888, 0.7465], ["Ho", 0.3336, 0.4686, 0.876], ["O", 0.8173, 0.6697, 0.9649], ["O", 0.013, 0.4952, 0.6428], ["Ho", 0.2957, 0.1258, 0.877], ["O", 0.6715, 0.8122, 0.9635], ["O", 0.498, 0.4824, 0.6442], ["O", 0.9659, 0.2272, 0.908], ["O", 0.7858, 0.1519, 0.8168], ["O", 0.9573, 0.7425, 0.8966], ["O", 0.8279, 0.2773, 0.8658], ["Si", 0.9876, 0.3381, 0.6555], ["O", 0.6924, 0.6816, 0.9151], ["Si", 0.6191, 0.6635, 0.7754], ["Si", 0.2064, 0.2583, 0.7819], ["O", 0.837, 0.9154, 0.8212], ["O", 0.0436, 0.151, 0.7013], ["Si", 0.7419, 0.7736, 0.723], ["O", 0.4393, 0.3549, 0.8643], ["O", 0.8756, 0.1875, 0.7401], ["O", 0.6415, 0.8079, 0.6448], ["O", 0.956, 0.3452, 0.6905], ["O", 0.2843, 0.6503, 0.9606], ["O", 0.5375, 0.06, 0.7436], ["Ho", 0.1415, 0.9715, 0.8039], ["O", 0.1753, 0.8508, 0.6461], ["O", 0.223, 0.8937, 0.868], ["Si", 0.1317, 0.5742, 0.9353], ["O", 0.528, 0.0329, 0.9629], ["O", 0.1325, 0.0798, 0.8454], ["Si", 0.7289, 0.2473, 0.8352], ["O", 0.769, 0.3973, 0.8163], ["Si", 0.8089, 0.7547, 0.828], ["Ho", 0.121, 0.3849, 0.724], ["Si", 0.8496, 0.6282, 0.681], ["Ho", 0.959, 0.5745, 0.7959], ["Si", 0.8684, 0.3088, 0.9013], ["O", 0.3705, 0.5576, 0.8316], ["O", 0.9679, 0.4709, 0.9115], ["Ho", 0.4556, 0.8298, 0.7376], ["O", 0.0151, 0.5122, 0.9635], ["O", 0.806, 0.7454, 0.6935], ["Ho", 0.4821, 0.6359, 0.6732], ["O", 0.2297, 0.7467, 0.7291], ["O", 0.1819, 0.9743, 0.9169], ["O", 0.7465, 0.4719, 0.6954], ["O", 0.4638, 0.4407, 0.7058], ["O", 0.0547, 0.1044, 0.7831], ["O", 0.744, 0.683, 0.7518], ["O", 0.4809, 0.5109, 0.7657], ["Si", 0.1258, 0.3026, 0.9253], ["O", 0.7073, 0.208, 0.9164], ["O", 0.7407, 0.0325, 0.691], ["Si", 0.8234, 0.7716, 0.8911], ["Si", 0.1327, 0.8177, 0.8971], ["O", 0.3341, 0.6659, 0.6428], ["Ho", 0.5348, 0.3726, 0.8234], ["Si", 0.0589, 0.677, 0.7349], ["O", 0.133, 0.3331, 0.6443], ["Si", 0.4068, 0.1021, 0.742], ["O", 0.2033, 0.4784, 0.9181], ["O", 0.8559, 0.6523, 0.6458], ["O", 0.9808, 0.5017, 0.744], ["O", 0.6687, 0.3169, 0.9648], ["O", 0.8716, 0.9375, 0.8871], ["O", 0.5303, 0.5271, 0.9625], ["Ho", 0.1519, 0.0313, 0.6745], ["O", 0.9975, 0.9971, 0.6436], ["O", 0.3255, 0.2503, 0.8018], ["O", 0.6684, 0.3381, 0.6408], ["O", 0.8421, 0.9416, 0.7336], ["Ho", 0.224, 0.7158, 0.6761], ["O", 0.1717, 0.3877, 0.789], ["O", 0.0098, 0.689, 0.6992], ["Si", 0.2025, 0.4767, 0.8215], ["O", 0.2175, 0.2543, 0.9044], ["O", 0.7448, 0.6858, 0.86], ["O", 0.2713, 0.5578, 0.6996]]}, "definitions": "The barrier for holes is the channel's valence edge less the insulator's, and that for electrons is the insulator's conduction edge less the channel's. By our own rule, the glass's valence edge passes over one filled level for every 20 anions, which in oxides usually puts it 0.2 to 0.7 eV under the highest, and with nitrogen can put it further. Its conduction edge passes over up to as many empty levels that are spread over fewer than ten atoms.", "run_times": ["r²SCAN and HSE06 on the channel's crystal in our DFT code (8 atoms): 8 s on 16 vCPUs (Intel Xeon).", "melt, quench and vibrations of the glass with PET-MAD, 6 runs (112 atoms): 2,403 to 2,603 s each on 4 vCPUs (AMD EPYC).", "r²SCAN relaxation of the glass in our DFT code, 6 runs (112 atoms): 119 to 552 s each on 16 vCPUs (AMD EPYC, Intel Xeon).", "levels of the glass in our DFT code, once with HSE06 and twice with dielectric-dependent PBE0, 6 runs (112 atoms): 223 to 451 s each on 16 vCPUs (AMD EPYC, Intel Xeon).", "melt and quench of the insulator on the channel with PET-MAD, 10 runs (278 atoms): 1,169 to 2,249 s each on 16 vCPUs (AMD EPYC).", "r²SCAN relaxation of the stack in our DFT code, 10 runs (374 atoms): 228 to 746 s each on 16 vCPUs (Intel Xeon)."]}